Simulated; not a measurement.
{"formula": "Ni2Pt", "space_group": "C2/m", "property": "Bader charges", "method": {"name": "r²SCAN, with Bader's analysis of the density", "program": "our DFT code", "known_error": "In our tests on over 100 crystals, our DFT code's and VASP's mean charges of an element differed by 0.01 e in the median, and by about 0.3 e at most, in perchlorates, where our DFT code's match a calculation with all the electrons."}, "notes": ["A Bader charge is not an oxidation state: in a salt it's usually smaller, and in an alloy it also counts how the atoms share the space.", "Our own script averages the atoms' charges, and gives any maximum of the density on a bond between two like atoms of a non-metal or metalloid to those atoms.", "Electrons between the atoms, as in an electride, count as an atom's unless the density has a maximum there.", "The values leave out spin–orbit coupling.", "The remaining notes are on the crystal's structure and ground state.", "r²SCAN can give a metal moments that are too large, or that the real one lacks, and can choose the wrong order."], "values": {"mean_charges_e": {"Ni": 0.23, "Pt": -0.46}, "mean_basin_volumes_Å3": {"Ni": 10.5, "Pt": 16.1}}, "structure": {"cell": {"a": 11.131, "b": 2.654, "c": 5.192, "beta": 104.52}, "sites": [["Ni", "4i", -0.0014, 0, 0.2329], ["Ni", "4i", 0.3389, 0, 0.9175], ["Pt", "4i", 0.3387, 0, 0.4083]], "relaxed_in": "r²SCAN", "starting_structure": "a calculated one from the Alexandria database"}, "ground_state": {"method": "r²SCAN", "program": "our DFT code", "energy_above_hull_meV_per_atom": 38, "magnetic_order": "ferromagnetic"}, "notes_on_the_results": {"notes": ["The remaining notes are on the crystal's structure and ground state.", "Another structure of this formula, one from Alexandria in space group Cmcm, lies 31 meV per atom below the crystal."]}, "run_times": {"this_property": ["Our DFT code, r²SCAN single point with Bader charges (6 atoms, 1,280 k-points, spin-polarised): 39 s on 16 vCPUs (AMD EPYC)."]}}